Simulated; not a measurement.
{"formula": "PdPtBi", "space_group": "C2/m", "property": "relaxed structure and formation energy", "method": {"name": "r²SCAN", "program": "dft", "known_error": "On compounds other than oxides and halides in our tests, it missed measured formation enthalpies by 0.06 eV per atom and volumes by 1.6% on average. Its competing phases and elements may have used any of our builds. Put on one zero, their energies agreed within 0.13 meV per atom in nine of ten, but about one magnetic run in fifty ended in another state."}, "notes": ["A learned potential took the relaxation's first steps, and DFT finished it. No distortion of lower symmetry was looked for, except any that an order of spins or orbitals brings, so the crystal may be unstable against one.", "The values with spin–orbit coupling rest on a further run, with no atom moved. All the others leave it out. In our tests on four compounds of Pb, formation energies lay 0.12 eV per atom below measured enthalpies on average without the coupling, and 0.03 below with it.", "The hull is built from a list of measured and predicted phases of these elements, in the same method. Most of those were relaxed by a learned potential and then loosely by DFT, which in a few left the potential's cell as it was.", "In our tests the cohesive energies of 22 transition metals missed by 0.4 eV per atom on average, and a compound carries its elements' errors in proportion.", "Without spin–orbit coupling, which lowers free atoms of Tl, Pb, Bi and Po, the cohesive energy is too high.", "The states at the Fermi level are averaged over about 0.1 eV.", "The formation energy is relative to fcc Pd (ferromagnetic in r²SCAN, unlike the real metal; the moments lower that metal by about 10 meV per Pd atom), fcc Pt and rhombohedral Bi.", "Our list of phases has no other structure of this formula, so none was compared."], "values": {"formation_energy_eV_per_atom": -0.187, "energy_above_hull_meV_per_atom": 43, "cohesive_energy_eV_per_atom": 4.21, "band_gap_eV": 0.0, "states_at_fermi_level_per_eV_per_atom": 0.45, "unenhanced_sommerfeld_coefficient_mJ_per_K2_per_mol_of_atoms": 1.07, "density_g_per_cm3": 13.89, "volume_Å3_per_atom": 20.34, "magnetic_order": "none", "formation_energy_with_spin_orbit_eV_per_atom": -0.11, "band_gap_with_spin_orbit_eV": 0.0, "states_at_fermi_level_with_spin_orbit_per_eV_per_atom": 0.49, "dimensions_of_bonding": 3, "is_polar": false, "nearest_neighbours_Å": {"Pt–Pt": 2.76, "Pt–Bi": 2.77, "Pd–Bi": 2.82}, "neighbours": {"Pd": "4 Bi (1 at 2.82, 2 at 2.86 and 1 at 3.11 Å), 5 Pt (2 at 2.83, 2 at 2.85 and 1 at 2.89 Å) and 1 Pd at 2.91 Å", "Pt": "3 Pt (1 at 2.76 and 2 at 3.01 Å), 3 Bi (2 at 2.77 and 1 at 2.90 Å) and 5 Pd (2 at 2.83, 2 at 2.85 and 1 at 2.89 Å)", "Bi": "3 Pt (2 at 2.77 and 1 at 2.90 Å) and 4 Pd (1 at 2.82, 2 at 2.86 and 1 at 3.11 Å)"}, "shortest_distances_of_other_pairs_Å": {"Bi–Bi": 3.5}, "lowest_mixture_of_other_formulas": [{"formula": "Pd5Bi2", "space_group": "C2/m", "share_of_atoms": 0.467, "formation_energy_eV_per_atom": -0.256, "structure_is_from": "the Materials Project"}, {"formula": "PtBi", "space_group": "P6_3/mmc", "share_of_atoms": 0.4, "formation_energy_eV_per_atom": -0.277, "structure_is_from": "the Materials Project"}, {"formula": "Pt", "share_of_atoms": 0.133}], "energy_above_that_mixture_meV_per_atom": 43}, "structure": {"cell": {"a": 9.124, "b": 4.025, "c": 6.864, "beta": 104.48}, "sites": [["Pd", "4i", 0.0955, 0, 0.2046], ["Pt", "4i", 0.3737, 0, 0.076], ["Bi", "4i", 0.1777, 0, 0.6727]], "relaxed_in": "r²SCAN", "before_relaxation": {"source": "a calculated one from the Alexandria database", "space_group": "C2/m", "cell": {"a": 9.14, "b": 4.082, "c": 6.903, "beta": 104.67}, "sites": [["Pd", "4i", 0.095, 0, 0.2041], ["Pt", "4i", 0.3735, 0, 0.0769], ["Bi", "4i", 0.1789, 0, 0.6694]]}}, "notes_on_the_results": {"notes": ["No lower state came from starting with parallel or opposed spins."]}, "run_times": {"relaxation_and_ground_state": ["The learned potential PET-MAD, first guess at the structure, which DFT may not use (6 atoms): 11 s on 4 vCPUs (AMD EPYC).", "r²SCAN single point, 8 runs (6 atoms): from 13 s (288 k-points, light settings) to 40 s (288 k-points, spin-polarised, light settings) on 4 vCPUs (Intel Xeon), summing to 3.0 min.", "r²SCAN single point, 4 runs (12 atoms, 144 k-points, spin-polarised, light settings): 6 to 36 s each on 16 vCPUs, summing to 63 s.", "r²SCAN relaxation (6 atoms, 384 k-points, 6 steps): 15 s on 16 vCPUs (Intel Xeon).", "r²SCAN single point with band energies (6 atoms, 400 k-points, bands at 482 k-points): 12 s on 16 vCPUs (AMD EPYC).", "r²SCAN single point with density of states (6 atoms, 192 k-points, 1,536-point k-mesh for the density of states): 4 s on 16 vCPUs (AMD EPYC).", "r²SCAN+SOC single point with density of states (6 atoms, 192 k-points, 1,536-point k-mesh for the density of states): 70 s on 16 vCPUs (Intel Xeon).", "Together these used 57 vCPU-minutes."]}}